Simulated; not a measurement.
{"formula": "TaNiIr", "space_group": "P6_3/mmc", "property": "electric field gradients and quadrupole couplings", "method": {"name": "r²SCAN", "program": "our DFT code", "known_error": "These runs use's own PAW data, which differ from the ground state's."}, "notes": ["The gradients are for atoms at rest. Vzz is the tensor's principal value of largest size. A coupling is the size of eQVzz/h, for the isotope's tabulated quadrupole moment Q (Stone, IAEA, INDC(NDS)-0833, 2021).", "Spin–orbit coupling is left out, which can move the gradients at and beside Ta and Ir. In our tests it moved some heavy elements' by next to nothing, and Bi's in Bi₂Se₃ by over half."], "caution": "Some of these results are doubtful; see the notes after them.", "values": {"sites": {"Ta": {"Vzz_1e21_V_per_m2": 15.7, "asymmetry": 0.0, "isotope": "181Ta", "quadrupole_coupling_size_MHz": 1202, "highest_NQR_line_MHz": 258}, "Ni": {"Vzz_1e21_V_per_m2": -0.62, "asymmetry": 0.0, "isotope": "61Ni", "quadrupole_coupling_size_MHz": 2.42, "highest_NQR_line_MHz": 1.21}, "Ir": {"Vzz_1e21_V_per_m2": -25.2, "asymmetry": 0.0, "Vzz_axis": "along c (towards a neighbouring Ir)", "isotope": "191Ir", "quadrupole_coupling_size_MHz": 497, "highest_NQR_line_MHz": 249}}}, "structure": {"cell": {"a": 4.248, "c": 5.357}, "sites": [["Ta", "2c", "1/3", "2/3", 0.25], ["Ni", "2d", "1/3", "2/3", 0.75], ["Ir", "2a", 0, 0, 0]], "relaxed_in": "r²SCAN", "starting_structure": "a calculated one from the Alexandria database"}, "ground_state": {"method": "r²SCAN", "program": "our DFT code", "energy_above_hull_meV_per_atom": 33, "magnetic_order": "none"}, "notes_on_the_results": {"notes": ["By Löwdin's projections in our DFT code, Ir's d orbitals hold 7.95 electrons, and dxy + dx²−y² − (dxz + dyz)/2 − dz² is −0.05, with z along the axis of Vzz. These counts move charge from anions to cations, so they compare only between sites with like neighbours, and to about 0.03 electron. A positive imbalance makes Vzz more positive, but uneven p orbitals, which aren't counted, often outweigh it.", "The gradient at Ir is less sure than the known error says.", "The gradient at Ni is less sure than the known error says. In our repeats of gradients over 0.3 × 10²¹ V/m² that passed our other checks, our DFT code's and VASP's sizes differed by over a quarter at 17 of 48 sites of Ni, against 4% of the sites of most other elements.", "At Ta and Ni, a coarser mesh of k-points may change the gradient by up to a quarter, or by 0.04 × 10²¹ V/m² where it is small."]}, "run_times": {"this_property": ["Our DFT code, r²SCAN single point with electric field gradients (6 atoms, 5,415 k-points): 1.8 min on 4 vCPUs (Intel Xeon).", "Our DFT code, r²SCAN single point with electric field gradients on a coarser k-mesh as a check (6 atoms, 2,700 k-points): 37 s on 4 vCPUs (Intel Xeon).", "Our DFT code, r²SCAN single point (6 atoms, 1,296 k-points): 11 s on 4 vCPUs (AMD EPYC).", "Together these used 10 vCPU-minutes."]}}